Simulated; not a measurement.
{"series": "Guests making the same hops into vacancies of amorphous Ni₅₅W₄₅, in which only the guest changes", "guest": "Ga", "host": "amorphous Ni₅₅W₄₅", "what": "One Ga atom on a site of Ni or W, hopping into a vacancy of that site's element beside it. A real glass needn't diffuse by vacancies, which can close up, above all when it's warm.", "method": "Plane-wave PAW DFT in our DFT code, in neutral cells at the host's own lattice, with a Gaussian smearing of 0.1 eV and no vibrational terms. r²SCAN relaxed the atoms to about 0.025 eV/Å, and ran climbing-image elastic bands to 0.06, at the one k-point (¼, ¼, ¼) and without the program's default test that a top has only one unstable direction. Its energies are single points with a search for lower electronic states, on a shifted 2×2×2 mesh, with a smooth cutoff centred on 510 eV, and are extrapolated to no smearing. PBEsol and RPBE have the same structures, scaled to the host's volume in that functional, with no relaxation or search of their own, so a very low barrier can come out negative. They start from r²SCAN's state, or for a foreign guest from V to Ni afresh, with a moment on it.", "search": "The learned potential PET-MAD-S 1.6 tried 24 random vacancies, each with up to three of its nearest like atoms. 18 stayed open at both ends of a hop with a barrier, and each took its easiest such hop. r²SCAN ran 12 of them for the host's own atom, and these are among those that it confirmed. So they aren't a fair sample of all its sites, and probably favour that atom over a guest. A guest starts from that atom's band. The potential also relaxed three bowed paths for it, and r²SCAN ran the lowest that went another way, if that was about as low. Other neighbours' hops, and the vacancy's way back round the guest, weren't tried.", "definitions": "The substitution energy is that of exchanging a host atom for the guest, with both elements as reservoirs. It and the binding count from any lower state to which the host relaxed once its atom was put back (host_settled_by_eV). A vacancy's formation energy is against its own element too. The binding is positive where the guest makes the vacancy cheaper to form. The barrier is the path's top over its start. The activation over the host's own atom is the guest's barrier, less that atom's on the same hop and less the binding. An element's reference is its crystal, relaxed in each functional: orthorhombic (α) Ga; face-centred cubic Ni (μB an atom: 0.7 in r²SCAN, 0.6 in PBEsol, 0.7 in RPBE); body-centred cubic W. A rate is (kT/h) exp(−barrier/kT), with that prefactor assumed, for a guest that is already at the start. It ignores the hop back, and so is no rate of diffusion. Neighbours lie within 0.45 Å of the sum of the two covalent radii. Charges and volumes are Bader's, and are null where the program warned of unstable basins at or beside the guest, and for Be, whose charges proved erratic. Moments are Hirshfeld's, and in a host that is otherwise no magnet a small one on the cell alone may be an artefact. atoms_near lists those within 3.6 Å of the guest, by their x, y and z from it in Å. band is at the one k-point, and gives each image's distance of the guest from its start in Å, and its energy in eV. Of the other bands, an unfinished one was usually stopped as too high, so its top is no saddle, and one to no well ends under 0.05 eV below its top. band's_warnings are the program's own codes. estimated_change_at_a_relaxed_volume_eV comes from the pressures and the bulk modulus, and isn't included in any value.", "lab_check": "This missed its check. In 14 cases in glasses of metals alone, changes between guests in the main method's mean activation over the host's own atom were set against those in measured activation energies of diffusion (Hahn et al., 1987; Dörner and Mehrer, 1991; Sharma et al., 1994; Faupel et al., 2003). They were off by a mean of 0.28 eV, or 99% of their measured size, and 3 of the 6 over 0.3 eV had the right sign. No barrier, binding, substitution energy or vacancy's energy was checked by itself.", "known_errors": "Sites differ, and one guest's barriers in one host scatter by a median 60% of their mean. A missed path leaves a barrier too high. Twice as many bowed paths from another seed moved 48 barriers by a mean of 0.000 eV (0.0% of their mean size). Going from the one k-point to the mesh moved 1309 barriers of voids and vacancies by a mean of 0.05 eV (5% of their mean size), and a 3×3×3 mesh then moved 16 voids' barriers by a mean of 0.02 eV (1% of their mean size). VASP's r²SCAN, on the same structures, differed from 23 barriers by a mean of 0.005 eV (0.5% of their mean size). The test of a top's order left 13 voids' barriers unchanged, 12 of them in metallic glasses. Three more, in trial cells of nitrides, gave no comparison, as the repeat found a lower start. No larger cell was tried.", "the_host": {"cells": "3 periodic cells with no surface, chosen from four or five for a low energy and no strong Bragg peak, though so small a cell can be partly ordered or demixed. Learned potentials quenched them from the melt (NEP89, under 1 GPa, at about 2 and 30 K/ps; PET-MAD-S 1.6 at about 60 K/ps). The learned PET-MAD-S 1.6 annealed each briefly and kept whichever of 520 or more local disturbances, swaps of unlike atoms among them, lowered it, and r²SCAN relaxed it to about zero stress. Such a glass can still settle further, and a deposited film can be more porous, less pure or crystalline.", "atoms_in_a_cell": {"Ni": 55, "W": 45}, "in_r²SCAN_without_spin": {"density_g_cm3": 14.75, "one_cell's_rough_bulk_modulus_GPa": 280, "states_at_the_Fermi_level_per_eV_and_atom": 0.85, "mean_Bader_charges_e": {"Ni": -0.38, "W": 0.46}}}, "over_the_hops": {"on_Ni_sites": {"substitution_energy_eV": {"count": 3, "mean": {"r²SCAN": -0.35, "PBEsol": -0.28, "RPBE": -0.16}, "r²SCAN's_range": [-0.61, -0.16], "r²SCAN's_standard_error": 0.14, "methods'_agreement_beyond_0.05_eV": {"on_each_member's_sign": {"agree": 2, "disagree": 0, "too_close_to_tell": 1}, "on_each_pair's_order": {"agree": 3, "disagree": 0}}}, "binding_to_the_vacancy_eV": {"count": 2, "mean": {"r²SCAN": 0.01, "PBEsol": -0.01, "RPBE": 0.03}, "r²SCAN's_range": [-0.26, 0.28], "r²SCAN's_standard_error": 0.27, "methods'_agreement_beyond_0.05_eV": {"on_each_member's_sign": {"agree": 2, "disagree": 0}, "on_each_pair's_order": {"agree": 1, "disagree": 0}}}, "barrier_eV": {"count": 2, "mean": {"r²SCAN": 0.88, "PBEsol": 0.88, "RPBE": 0.8}, "r²SCAN's_range": [0.16, 1.6], "r²SCAN's_standard_error": 0.72, "methods'_agreement_beyond_0.05_eV": {"on_each_member's_sign": {"agree": 2, "disagree": 0}, "on_each_pair's_order": {"agree": 1, "disagree": 0}}}, "activation_over_the_host's_own_atom_eV": {"count": 2, "mean": {"r²SCAN": -0.21, "PBEsol": -0.19, "RPBE": -0.23}, "r²SCAN's_range": [-0.42, -0.01], "r²SCAN's_standard_error": 0.21, "methods'_agreement_beyond_0.05_eV": {"on_each_member's_sign": {"agree": 1, "disagree": 0, "too_close_to_tell": 1}, "on_each_pair's_order": {"agree": 1, "disagree": 0}}}}, "on_W_sites": {"substitution_energy_eV": {"count": 1, "mean": {"r²SCAN": -0.21, "PBEsol": -0.24, "RPBE": -0.1}, "methods'_agreement_beyond_0.05_eV": {"on_each_member's_sign": {"agree": 1, "disagree": 0}}}, "binding_to_the_vacancy_eV": {"count": 1, "mean": {"r²SCAN": 0.06, "PBEsol": -0.01, "RPBE": 0.03}, "methods'_agreement_beyond_0.05_eV": {"on_each_member's_sign": {"agree": 0, "disagree": 0, "too_close_to_tell": 1}}}, "barrier_eV": null, "activation_over_the_host's_own_atom_eV": null}}, "hops": [{"hop": 1, "cell": 2, "between_sites_of": "Ni", "barrier_eV": {"r²SCAN": 0.16, "PBEsol": 0.11, "RPBE": 0.11}, "end_over_start_eV": {"r²SCAN": -0.1, "PBEsol": -0.19, "RPBE": -0.2}, "substitution_energy_eV": {"r²SCAN": -0.26, "PBEsol": -0.18, "RPBE": -0.09}, "binding_to_the_vacancy_eV": {"r²SCAN": 0.28, "PBEsol": 0.26, "RPBE": 0.28}, "activation_over_the_host's_own_atom_eV": {"r²SCAN": -0.42, "PBEsol": -0.4, "RPBE": -0.4}, "barrier_of_the_host's_own_atom_eV": {"r²SCAN": 0.3, "PBEsol": 0.24, "RPBE": 0.23}, "vacancy's_formation_energy_with_no_guest_eV": {"r²SCAN": 2.0, "PBEsol": 2.16, "RPBE": 1.98}, "log10_of_the_hop's_rate_per_s": {"100 °C": {"r²SCAN": 10.8, "PBEsol": 11.5, "RPBE": 11.5, "spread": 0.7}, "400 °C": {"r²SCAN": 12.0, "PBEsol": 12.4, "RPBE": 12.3, "spread": 0.4}}, "in_r²SCAN": {"with_no_vacancy": {"distance_from_the_site_Å": 0.1, "neighbours": {"Ni": {"count": 4, "shortest_Å": 2.35, "mean_Å": 2.4}, "W": {"count": 7, "shortest_Å": 2.59, "mean_Å": 2.77}}, "charge_e": -0.08, "volume_Å³": 12.1, "moment_μB": 0.0}, "at_the_start": {"neighbours": {"Ni": {"count": 3, "shortest_Å": 2.3, "mean_Å": 2.38}, "W": {"count": 7, "shortest_Å": 2.57, "mean_Å": 2.78}}, "charge_e": -0.05, "volume_Å³": 13.2, "moment_μB": 0.0, "atoms_near": "Ni -2.23 -0.57 0.02; Ni 1.12 -2.07 0.43; Ni 1.61 -0.95 -1.57; W 2.18 0.30 1.33; W 0.72 2.49 0.44; W -1.50 1.65 -1.44; W -0.86 -1.47 -2.07; W -1.74 1.57 1.55; W 0.82 1.27 -2.65; W -1.15 -2.82 0.35; Ni 2.75 1.22 -0.92; Ni 0.47 1.30 2.89"}, "at_the_top": {"neighbours": {"Ni": {"count": 4, "shortest_Å": 2.26, "mean_Å": 2.46}, "W": {"count": 6, "shortest_Å": 2.58, "mean_Å": 2.83}}, "charge_e": 0.12, "volume_Å³": 13.4, "moment_μB": 0.0, "atoms_near": "Ni -2.13 -0.31 -0.69; Ni 1.24 -1.99 -0.52; Ni 1.56 -0.25 -2.04; W 2.45 0.59 0.59; Ni 0.61 1.41 2.12; W -1.69 1.89 0.92; W 0.87 2.64 -0.31; W -1.09 -2.63 -0.37; W -1.22 1.78 -2.11; W -0.73 -1.17 -2.70; W 2.40 -1.71 1.68; W -3.01 -0.33 1.55; W 0.06 -1.02 3.39"}, "moving_most_across_the_top": "the guest", "at_the_end": {"neighbours": {"Ni": {"count": 5, "shortest_Å": 2.43, "mean_Å": 2.56}, "W": {"count": 7, "shortest_Å": 2.67, "mean_Å": 2.86}}, "charge_e": 0.14, "volume_Å³": 13.1, "moment_μB": 0.0}, "jump_Å": 2.01, "neighbours_left_behind": 5, "other_atoms_that_moved_over_1_Å": [], "band": [[0.0, 0.0], [0.2, 0.04], [0.5, 0.1], [0.8, 0.12], [1.0, 0.12], [1.5, 0.06], [1.8, -0.03], [2.0, -0.09]], "moved_with_spin": false, "rise_in_the_cell's_pressure_from_start_to_top_GPa": -0.15, "estimated_change_at_a_relaxed_volume_eV": {"barrier": 0.0}}}, {"hop": 2, "cell": 2, "between_sites_of": "W", "no_barrier": "The guest hardly rests at its start, as its path rises by under 0.05 eV, on the band or in the single points.", "substitution_energy_eV": {"r²SCAN": -0.21, "PBEsol": -0.24, "RPBE": -0.1}, "binding_to_the_vacancy_eV": {"r²SCAN": 0.06, "PBEsol": -0.01, "RPBE": 0.03}, "barrier_of_the_host's_own_atom_eV": {"r²SCAN": 0.96, "PBEsol": 0.93, "RPBE": 0.91}, "vacancy's_formation_energy_with_no_guest_eV": {"r²SCAN": 1.84, "PBEsol": 1.93, "RPBE": 1.64}, "in_r²SCAN": {"with_no_vacancy": {"distance_from_the_site_Å": 0.3, "neighbours": {"Ni": {"count": 3, "shortest_Å": 2.39, "mean_Å": 2.44}, "W": {"count": 8, "shortest_Å": 2.67, "mean_Å": 2.82}}, "charge_e": 0.07, "volume_Å³": 12.7, "moment_μB": 0.0}, "at_the_start": {"neighbours": {"Ni": {"count": 4, "shortest_Å": 2.4, "mean_Å": 2.53}, "W": {"count": 6, "shortest_Å": 2.73, "mean_Å": 2.86}}, "charge_e": 0.11, "volume_Å³": 14.1, "moment_μB": 0.0, "atoms_near": "Ni -1.42 -1.91 -0.34; Ni 0.75 1.23 -2.03; Ni 0.35 2.58 0.04; Ni 1.78 -1.09 1.62; W -2.14 -0.10 1.69; W 0.24 1.19 2.44; W 2.53 1.13 -0.06; W 0.38 -1.75 -2.23; W -0.35 -1.94 2.28; W -2.95 0.03 -0.81; Ni -1.52 0.91 -2.76; W 0.73 -3.24 0.07; Ni 2.60 -0.33 -2.20; W 2.88 -1.96 -0.45"}}}, {"hop": 3, "cell": 3, "between_sites_of": "Ni", "doubts": ["Some of these results are doubtful; see the notes after them."], "barrier_eV": {"r²SCAN": 1.6, "PBEsol": 1.65, "RPBE": 1.49}, "end_over_start_eV": {"r²SCAN": 1.61, "PBEsol": 1.7, "RPBE": 1.57}, "substitution_energy_eV": {"r²SCAN": -0.61, "PBEsol": -0.56, "RPBE": -0.39}, "binding_to_the_vacancy_eV": {"r²SCAN": -0.26, "PBEsol": -0.29, "RPBE": -0.22}, "activation_over_the_host's_own_atom_eV": {"r²SCAN": -0.01, "PBEsol": 0.02, "RPBE": -0.05}, "barrier_of_the_host's_own_atom_eV": {"r²SCAN": 1.86, "PBEsol": 1.93, "RPBE": 1.76}, "vacancy's_formation_energy_with_no_guest_eV": {"r²SCAN": 0.44, "PBEsol": 0.55, "RPBE": 0.38}, "log10_of_the_hop's_rate_per_s": {"100 °C": {"r²SCAN": -8.7, "PBEsol": -9.4, "RPBE": -7.2, "spread": 2.2}, "400 °C": {"r²SCAN": 1.2, "PBEsol": 0.8, "RPBE": 2.0, "spread": 1.2}}, "host_settled_by_eV": {"r²SCAN": 0.02}, "in_r²SCAN": {"with_no_vacancy": {"distance_from_the_site_Å": 0.1, "neighbours": {"Ni": {"count": 6, "shortest_Å": 2.39, "mean_Å": 2.51}, "W": {"count": 6, "shortest_Å": 2.69, "mean_Å": 2.86}}, "charge_e": 0.19, "volume_Å³": 12.2, "moment_μB": 0.0}, "at_the_start": {"neighbours": {"Ni": {"count": 4, "shortest_Å": 2.41, "mean_Å": 2.48}, "W": {"count": 7, "shortest_Å": 2.59, "mean_Å": 2.78}}, "charge_e": -0.01, "volume_Å³": 12.7, "moment_μB": 0.0, "atoms_near": "Ni -1.86 0.88 -1.25; Ni 1.21 -1.54 -1.50; Ni 2.31 0.48 -0.86; Ni 0.29 0.65 -2.43; W 1.76 1.03 1.59; W -2.23 -1.40 0.35; W 0.72 -2.53 0.75; W -2.25 0.92 1.45; W 0.78 2.53 -1.05; W -0.29 -1.06 2.66; W -1.22 -1.72 -2.06; Ni -0.51 2.81 0.97; Ni -0.38 1.46 2.95"}, "at_the_top": {"neighbours": {"Ni": {"count": 4, "shortest_Å": 2.33, "mean_Å": 2.51}, "W": {"count": 5, "shortest_Å": 2.5, "mean_Å": 2.8}}, "charge_e": 0.08, "volume_Å³": 13.7, "moment_μB": 0.0, "atoms_near": "Ni 1.02 0.97 -1.86; Ni 1.94 -1.45 -0.40; W 0.45 2.27 0.93; W -0.77 -2.37 -0.31; Ni 0.24 0.40 2.59; Ni -0.23 -1.08 -2.39; W -1.84 -0.80 1.72; Ni 2.43 0.30 1.76; W 1.26 -1.97 2.00; Ni -1.73 1.77 1.89; W 3.13 0.79 -0.53"}, "moving_most_across_the_top": "the guest", "at_the_end": {"neighbours": {"Ni": {"count": 5, "shortest_Å": 2.35, "mean_Å": 2.55}, "W": {"count": 5, "shortest_Å": 2.49, "mean_Å": 2.7}}, "charge_e": -0.01, "volume_Å³": 13.6, "moment_μB": 0.0}, "jump_Å": 2.11, "neighbours_left_behind": 6, "other_atoms_that_moved_over_1_Å": [], "band": [[0.0, 0.0], [0.0, 0.08], [0.1, 0.14], [0.3, 0.32], [0.6, 0.78], [1.2, 1.47], [1.7, 1.63], [2.1, 1.61]], "moved_with_spin": false, "rise_in_the_cell's_pressure_from_start_to_top_GPa": 1.17, "estimated_change_at_a_relaxed_volume_eV": {"barrier": 0.01}}, "notes_on_the_results": {"doubts": ["The end lies under 0.05 eV below the top, on the band or in the single points, so the guest may fall straight back."]}}, {"hop": 4, "cell": 3, "between_sites_of": "Ni", "no_barrier": "From both sites the guest relaxed to within 1 Å of one place, so it makes no hop between them.", "no_binding": "The guest's places with and without the vacancy are 1.9 Å apart, so the difference between two sites would count as binding.", "doubts": ["At the start, the guest lies over 1 Å from its place in the hop of the host's own atom."], "substitution_energy_eV": {"r²SCAN": -0.16, "PBEsol": -0.11, "RPBE": 0.01}, "barrier_of_the_host's_own_atom_eV": {"r²SCAN": 0.22, "PBEsol": 0.19, "RPBE": 0.18}, "vacancy's_formation_energy_with_no_guest_eV": {"r²SCAN": 1.72, "PBEsol": 1.87, "RPBE": 1.65}, "host_settled_by_eV": {"r²SCAN": 0.02}, "in_r²SCAN": {"with_no_vacancy": {"distance_from_the_site_Å": 0.2, "neighbours": {"Ni": {"count": 7, "shortest_Å": 2.29, "mean_Å": 2.54}, "W": {"count": 4, "shortest_Å": 2.54, "mean_Å": 2.6}}, "charge_e": -0.03, "volume_Å³": 11.9, "moment_μB": 0.0}, "at_the_start": {"neighbours": {"Ni": {"count": 4, "shortest_Å": 2.3, "mean_Å": 2.47}, "W": {"count": 6, "shortest_Å": 2.65, "mean_Å": 2.72}}, "charge_e": -0.02, "volume_Å³": 12.9, "moment_μB": 0.0, "atoms_near": "Ni -1.16 1.96 0.32; Ni 0.21 -2.18 0.91; Ni -0.44 -1.92 -1.42; W 2.28 -1.27 -0.46; W -1.22 -0.12 2.36; W 1.00 -0.17 -2.54; W -1.79 0.26 -2.06; W 1.43 2.24 -0.66; Ni 1.64 -0.80 2.09; W 0.87 1.72 2.05; W -2.10 -2.45 0.66; Ni 3.03 0.85 1.14; Ni -3.36 1.12 -0.21"}}}], "run_times": ["r²SCAN relaxations and elastic bands in our DFT code, for a hop into a vacancy, 4 runs (99 atoms): 25 to 39 s each on one H200.", "searches for lower electronic states, and single points in r²SCAN, PBEsol and RPBE, in our DFT code, 6 runs (99 to 100 atoms): 46 to 142 s each on one H200.", "a search for paths on the learned potential PET-MAD-S 1.6, 4 runs (99 atoms): 54 to 149 s each on 4 vCPUs (AMD EPYC).", "r²SCAN relaxations and elastic bands in our DFT code, for a hop into a vacancy, 4 runs (99 atoms): 19 to 37 s each on one H100.", "searches for lower electronic states, and single points in r²SCAN, PBEsol and RPBE, in our DFT code, 11 runs (99 to 100 atoms): 40 to 135 s each on one H100.", "r²SCAN relaxations in our DFT code, of a guest on the host's site, 4 runs (100 atoms): 144 to 300 s each on 8 vCPUs (AMD EPYC 9755).", "r²SCAN relaxation of an element's crystal in our DFT code, 3 runs (1 to 4 atoms): 7 to 23 s each on 8 vCPUs (AMD EPYC).", "PBEsol relaxation of an element's crystal in our DFT code, 3 runs (1 to 4 atoms): 7 to 18 s each on 8 vCPUs (AMD EPYC).", "RPBE relaxation of an element's crystal in our DFT code, 3 runs (1 to 4 atoms): 8 to 18 s each on 8 vCPUs (AMD EPYC)."]}